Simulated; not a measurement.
{"formula": "Ir4GaAl3", "space_group": "P4/mmm", "property": "plasma frequency and Fermi velocity", "method": {"name": "r²SCAN", "program": "The DFT code and BoltzTraP2 26.3.1", "known_error": "In our tests on 28 metals, its plasma frequencies missed the measured ones by 13% in the median and were mostly too high, most of all in the magnets Fe and FeSn, at 1.7 and 2.6 times the measured."}, "notes": ["BoltzTraP2 interpolated the bands from 16400 irreducible k-points. The sums over the Fermi surface are at 300 K, without spin–orbit coupling. The plasma frequency is Drude's, unscreened. All electrons are taken to have one mean free path λ, which isn't calculated. Correlations that make electrons heavier are left out."], "values": {"plasma_frequency_eV": 4.3, "rms_fermi_velocity_1e5_m_per_s": 6.89, "resistivity_times_mean_free_path_1e-16_ohm_m2": 23.1, "lowest_plasma_frequency_eV": 4.21, "highest_plasma_frequency_eV": 4.35, "resistivity_times_mean_free_path_along_best_axis_1e-16_ohm_m2": 22.6, "resistivity_times_mean_free_path_along_worst_axis_1e-16_ohm_m2": 24.3}, "structure": {"cell": {"a": 3.002, "c": 12}, "sites": [["Ir", "2g", 0, 0, 0.1266], ["Ir", "2g", 0, 0, 0.3755], ["Ga", "1c", 0.5, 0.5, 0], ["Al", "1d", 0.5, 0.5, 0.5], ["Al", "2h", 0.5, 0.5, 0.2511]], "relaxed_in": "r²SCAN", "starting_structure": "a calculated one from the Alexandria database"}, "ground_state": {"method": "r²SCAN", "program": "dft", "energy_above_hull_meV_per_atom": 6, "magnetic_order": "none"}, "notes_on_the_results": {"notes": ["The plasma frequency is 4.35 eV in the ab plane and 4.21 along c, with a root mean square of 4.30. On their own k-mesh, these sums have 0.20 states per eV and atom at the Fermi level.", "The resistivity times λ is 22.6 × 10⁻¹⁶ Ω m² in the ab plane and 24.3 along c, with a harmonic mean of 23.1."]}, "run_times": {"this_property": ["r²SCAN single point with band energies, 2 runs (8 atoms, 392 k-points): 13 s (bands at 84 k-points) and 20 s (bands at 198 k-points) on 4 vCPUs (AMD EPYC).", "r²SCAN single point with band energies, 26 runs (8 atoms, 392 k-points): from 9 s (bands at 320 k-points) to 23 s (bands at 1,200 k-points) on 16 vCPUs (AMD EPYC), summing to 7.0 min.", "BoltzTraP2, band interpolation and Boltzmann transport, 5 runs (8 atoms): from 17 s (8 bands, 84 irreducible k-points) to 1.9 min (11 bands, 2,976 irreducible k-points) on 4 vCPUs (AMD EPYC), summing to 3.7 min.", "BoltzTraP2, band interpolation and Boltzmann transport, 2 runs (8 atoms, 11 bands): 5.0 min (7,920 irreducible k-points) and 28 min (16,400 irreducible k-points) on 32 vCPUs (Intel Xeon).", "Together these used 20 vCPU-hours."]}}